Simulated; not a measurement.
{"formula": "Hf2RhPt9", "space_group": "P4/mmm", "property": "electric field gradients and quadrupole couplings", "method": {"name": "r²SCAN", "program": "dft", "known_error": "In our tests on 74 crystals, none a known magnet or with a U, 83 quadrupole couplings lay typically 10% from the measured ones, but small ones can be far off, and in four salts with nearly degenerate d orbitals Fe's Mössbauer splittings were mostly 1.6 to 3 times too large."}, "notes": ["Spin–orbit coupling is left out, which can move the gradients at and beside Hf and Pt. In our tests it moved some heavy elements' by next to nothing, and Bi's in Bi₂Se₃ by over half.", "The gradients are those of the magnetic state, whose order, uneven filling of the orbitals or slight distortion can give a site a gradient or an asymmetry that the structure's symmetry forbids.", "The remaining notes are on the crystal's structure and ground state.", "The magnetic orders were compared without spin–orbit coupling, which is strong on Rh, and can change which is lowest.", "r²SCAN can give a metal moments that are too large, or that the real one lacks, and can choose the wrong order."], "caution": "Some of these results are doubtful; see the notes after them.", "structure": {"cell": {"a": 3.976, "c": 11.959}, "sites": [["Hf", "2g", 0, 0, 0.3284], ["Rh", "1a", 0, 0, 0], ["Pt", "1c", 0.5, 0.5, 0], ["Pt", "2e", 0, 0.5, 0.5], ["Pt", "2h", 0.5, 0.5, 0.333], ["Pt", "4i", 0, 0.5, 0.166]], "relaxed_in": "r²SCAN", "starting_structure": "a calculated one from the Alexandria database"}, "values": {"sites": null}, "ground_state": {"method": "r²SCAN", "program": "dft", "energy_above_hull_meV_per_atom": 43, "magnetic_order": "antiferromagnetic"}, "notes_on_the_results": {"notes": ["The gradients are for atoms at rest. Vzz is the tensor's principal value of largest size, in 10²¹ V/m², and η its asymmetry. A site's number counts its element's sites in the structure's order. None is given as a value, since a gradient at Pt didn't settle.", "The gradient at Pt1 didn't settle, since its Vzz of about −0.66 changes by 0.18 on a coarser mesh of k-points.", "At Pt2, Vzz = −10.1 at right angles to c and η = 0.36.", "At Pt3, Vzz = −11.3 along c and η = 0.10.", "At Pt4, Vzz = −4.51 to −4.37 at right angles to c and η = 0.09 to 0.20.", "By Löwdin's projections, Pt2's d orbitals hold 8.98 electrons, and dxy + dx²−y² − (dxz + dyz)/2 − dz² is +0.01, with z along the axis of Vzz; Pt3's d orbitals hold 8.96 electrons, and dxy + dx²−y² − (dxz + dyz)/2 − dz² is +0.01, with z along the axis of Vzz; Pt4's d orbitals hold 8.95 electrons, and dxy + dx²−y² − (dxz + dyz)/2 − dz² is +0.01, with z along the axis of Vzz. These counts move charge from anions to cations, so they compare only between sites with like neighbours, and to about 0.03 electron. A positive imbalance makes Vzz more positive, but uneven p orbitals, which aren't counted, often outweigh it.", "Vzz at other sites: Hf −1.77, Rh −2.09.", "At another element's site that isn't called unsure, a coarser mesh of k-points may change the gradient by up to a quarter, or by 0.04 × 10²¹ V/m² where it is small."]}, "run_times": {"this_property": ["r²SCAN single point with electric field gradients, 2 runs (24 atoms, spin-polarised, 800 eV cutoff): 8.5 min (280 k-points) and 30 min (480 k-points) on 16 vCPUs (Intel Xeon).", "r²SCAN single point (24 atoms, 280 k-points, spin-polarised): 2.5 min on 16 vCPUs (Intel Xeon).", "Together these used 11 vCPU-hours."]}}